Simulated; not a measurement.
{"formula": "Ni2MnIn", "space_group": "Fm-3m", "property": "surface energy and work function", "of": {"face": "(1 0 0)", "terminations": ["2 Ni, with MnIn at 1.51 Å beneath it as cut", "MnIn, with 2 Ni at 1.51 Å beneath it as cut"]}, "method": {"name": "r²SCAN on a slab", "program": "dft", "known_error": "In our r²SCAN tests on four faces of Fe and Ni, work functions were 0.25 to 1.0 eV too low, and Fe's mean surface energy matched measurement; other magnets' are untested."}, "notes": ["The slab was started in the crystal's magnetic order, and no other was tried at the face.", "The surface stress is rough: in our test on one face of a metal, it went from 0.8 to 1.9 N/m with the mesh and the thickness.", "The moments are sizes, for each element's outermost atoms, however deep those lie. Each is within a sphere whose radius is about 0.4 of its atom's shortest bond, so a change in that bond at the face changes the value by that alone.", "The cut breaks 22.0 Ni–In (2.61 Å), 22.0 Ni–Mn (2.61 Å), 11.0 Mn–In (3.01 Å) and 11.0 Ni–Ni (3.01 Å) bonds per nm², for the two new faces together.", "The slab's two sides differ, so its energy and stress are their means, and any pair of numbers is in the order of the terminations.", "The slab is bare and stoichiometric. A learned potential (PET-OMat) chose its cut and starting positions, from which r²SCAN relaxed it, with its middle held. A reconstruction may have been missed, and no other thickness was tried.", "The remaining notes are on the crystal's structure and ground state.", "r²SCAN can give a metal moments that are too large, or that the real one lacks, and can choose the wrong order."], "caution": "The crystal's structure or ground state is in some doubt; see the notes after the results.", "structure": {"cell": {"a": 6.027}, "sites": [["Ni", "8c", 0.25, 0.25, 0.25], ["Mn", "4a", 0, 0, 0], ["In", "4b", 0.5, 0.5, 0.5]], "relaxed_in": "r²SCAN", "starting_structure": "a measured one from the Crystallography Open Database", "slab": {"atoms": 16, "thickness_A": 12.1, "surface_cell": {"a": 4.26, "b": 4.26, "gamma": 90.0}}}, "values": {"mean_surface_energy_J_per_m2": 1.9, "work_function_eV": [4.15, 4.18], "mean_tensile_surface_stress_averaged_over_directions_N_per_m": 2.1, "outer_atoms_move_out_from_slab_middle_A": [{"Ni": -0.14}, {"Mn": -0.04, "In": 0.12}], "moment_within_spheres_of_topmost_atoms_μB": [{"Ni": 0.76, "Mn": 3.75}, {"Ni": 0.56, "Mn": 4.07}], "their_moment_within_spheres_in_the_crystal_μB": [{"Ni": 0.52, "Mn": 3.85}, {"Ni": 0.52, "Mn": 3.85}]}, "ground_state": {"method": "r²SCAN", "program": "dft", "energy_above_hull_meV_per_atom": 49, "magnetic_order": "ferromagnetic"}, "notes_on_the_results": {"notes": ["Another cut of this face gives 1.91 J/m².", "The remaining notes are on the crystal's structure and ground state.", "Another structure of this formula, one built by analogy with a form of Ni₂MnGa, in space group I4/mmm, lies 5 meV per atom below the crystal."]}, "run_times": {"this_property": ["The learned potential PET-OMat, first guess at the structure, which DFT may not use (4 atoms): 15 s on 4 vCPUs (AMD EPYC).", "The learned potential PET-OMat, screening and relaxations of candidate slabs, 3 runs (at most 96 atoms): from 32 s (1 face) to 65 s (8 faces) on 16 vCPUs, summing to 2.1 min.", "r²SCAN relaxation in a fixed cell, 6 runs (spin-polarised, cell with vacuum): from 17 s (12 atoms, 81 k-points, 4 steps) to 96 s (24 atoms, 45 k-points, 4 steps) on 16 vCPUs (AMD EPYC), summing to 5.1 min.", "r²SCAN single point, 8 runs (spin-polarised): from 19 s (12 atoms, 169 k-points, cell with vacuum) to 2.1 min (24 atoms, 104 k-points, cell with vacuum) on 16 vCPUs (AMD EPYC), summing to 8.1 min.", "r²SCAN single point, 3 runs (4 atoms, spin-polarised): from 66 s (3,211 k-points) to 2.5 min (3,627 k-points) on 4 vCPUs (AMD EPYC), summing to 4.9 min.", "Together these used 4.4 vCPU-hours.", "These runs were for 6 cuts of its faces together."]}}